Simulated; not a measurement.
{"formula": "W2Co9Ni", "space_group": "P4/mmm", "property": "magnetic moments under pressure", "method": {"name": "r²SCAN, from cells of slightly less and more volume with the shape and atoms relaxed, at 0 K", "program": "dft", "known_error": "In our tests of r²SCAN on three strongly magnetic metals, the net moment's fall with pressure was within 12% of the measured one in two of them, but three times too small in YFe₂, and in 29 crystals whose d ln m/d ln V was 1 or more, another meta-GGA found no magnetic order in half, and typically differed by a factor of two in the rest."}, "notes": ["The values leave out spin–orbit coupling.", "The remaining notes are on the crystal's structure and ground state.", "r²SCAN puts the magnetic metals Cr, Fe and Co too low in energy beside many of their compounds, so one that has been made can seem unstable, most of all where that element is among its competing phases.", "r²SCAN can give a metal moments that are too large, or that the real one lacks, and can choose the wrong order."], "caution": "The crystal's structure or ground state is in some doubt; see the notes after the results.", "structure": {"cell": {"a": 3.57, "c": 10.512}, "sites": [["W", "2g", 0, 0, 0.3299], ["Co", "1c", 0.5, 0.5, 0], ["Co", "2e", 0, 0.5, 0.5], ["Co", "2h", 0.5, 0.5, 0.3334], ["Co", "4i", 0, 0.5, 0.1583], ["Ni", "1a", 0, 0, 0]], "relaxed_in": "r²SCAN", "starting_structure": "a calculated one from the Alexandria database"}, "values": {"log_moment_slope_with_log_volume": 1.31, "hydrostatic_bulk_modulus_GPa": 257}, "ground_state": {"method": "r²SCAN", "program": "dft", "energy_above_hull_meV_per_atom": 140, "magnetic_order": "antiferromagnetic", "kind_of_order_is_decided_in_this_method": false}, "notes_on_the_results": {"notes": ["With 2% less and more volume (steps of 0.02 in ln V), and the shape and atoms relaxed, in the same magnetic order, the pressure changes by +5.42 and −4.87 GPa, which is a bulk modulus of 257 GPa. Each 1% of volume changes a by 0.34% and c by 0.31%.", "The integral of the spin density's size, which is 1.01 μB per atom, changes by −2.52% when squeezed and by +2.72% when stretched, so d ln m/d ln V is 1.31.", "The remaining notes are on the crystal's structure and ground state.", "The magnetic order is undecided, since the lowest states are too close to rank with confidence."]}, "run_times": {"this_property": ["r²SCAN relaxation in a fixed cell, 5 runs (24 atoms, 392 k-points, spin-polarised): from 32 s (1 step) to 3.2 min (3 steps) on 16 vCPUs, summing to 8.8 min."]}}